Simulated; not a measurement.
{"formula": "Ti13S24", "space_group": "P-1", "property": "surface energy and work function", "of": {"face": "(0 0 1)", "termination": "S (out of 4 S), with half a plane of Ti at 0.75 Å, 3 S (out of 4 S) at 1.46 Å, 2 Ti at 2.17 Å, 4 S at 2.94 Å, 2 Ti at 3.66 Å, 4 S at 4.41 Å and 3 Ti at 5.15 Å beneath it as cut"}, "method": {"name": "r²SCAN on a slab", "program": "dft", "known_error": "In our r²SCAN tests, work functions were 0.2 eV too low on average and up to 0.7 (37 faces of 16 crystals), and five elements' mean surface energies within 21% of measurement; compounds' are untested."}, "notes": ["The surface stress is rough: in our test on one face of a metal, it went from 0.8 to 1.9 N/m with the mesh and the thickness.", "The cut isn't flat, but goes round some atoms.", "The cut breaks 9.9 Ti–S (2.41 to 2.51 Å) bonds per nm², for the two new faces together.", "The slab is bare and stoichiometric. A learned potential (PET-OMat) chose its cut and starting positions, from which r²SCAN relaxed it. A reconstruction may have been missed, and no other thickness was tried."], "structure": {"cell": {"a": 9.003, "b": 9.011, "c": 10.272, "alpha": 67.66, "beta": 67.59, "gamma": 82.44}, "sites": [["Ti", "1a", 0, 0, 0], ["Ti", "1c", 0, 0.5, 0], ["Ti", "1d", 0.5, 0, 0], ["Ti", "2i", 0.0046, 0.5016, 0.6599], ["Ti", "2i", 0.2456, 0.2594, 0.1679], ["Ti", "2i", 0.2492, 0.2555, 0.4963], ["Ti", "2i", 0.253, 0.2503, 0.8319], ["Ti", "2i", 0.4898, 0.0057, 0.333], ["S", "2i", 0.0383, 0.701, 0.7533], ["S", "2i", 0.039, 0.7043, 0.4187], ["S", "2i", 0.0421, 0.7084, 0.0834], ["S", "2i", 0.2079, 0.0415, 0.0841], ["S", "2i", 0.2083, 0.0414, 0.7502], ["S", "2i", 0.21, 0.0488, 0.4133], ["S", "2i", 0.2861, 0.4566, 0.2533], ["S", "2i", 0.287, 0.4542, 0.9191], ["S", "2i", 0.2888, 0.454, 0.5858], ["S", "2i", 0.4632, 0.7971, 0.2468], ["S", "2i", 0.4668, 0.7967, 0.9134], ["S", "2i", 0.4675, 0.7983, 0.5767]], "relaxed_in": "r²SCAN", "starting_structure": "a calculated one from the Materials Project", "slab": {"atoms": 74, "thickness_A": 17.7, "surface_cell": {"a": 9.0, "b": 9.01, "gamma": 82.4}}}, "values": {"surface_energy_J_per_m2": 0.5, "work_function_eV": 5.41, "tensile_surface_stress_averaged_over_directions_N_per_m": 0.1, "outer_atoms_move_out_from_slab_middle_A": {"S": -0.05}}, "ground_state": {"method": "r²SCAN", "program": "dft", "energy_above_hull_meV_per_atom": 0, "magnetic_order": "none"}, "run_times": {"this_property": ["The learned potential PET-OMat, first guess at the structure, which DFT may not use (37 atoms): 9 s on 4 vCPUs (Intel Xeon).", "The learned potential PET-OMat, screening and relaxations of candidate slabs, 5 runs: from 9 s (at most 112 atoms) to 4.4 min (at most 112 atoms, 12 faces) on 16 vCPUs (AMD EPYC), summing to 10 min.", "r²SCAN relaxation in a fixed cell (74 atoms, 16 k-points, cell with vacuum, 5 steps): 7 s on one H100 GPU.", "r²SCAN single point, 2 runs: 2.0 min (37 atoms, 360 k-points) and 3.8 min (74 atoms, 30 k-points, cell with vacuum) on 16 vCPUs.", "r²SCAN relaxation in a fixed cell, 2 runs (148 atoms, 8 k-points, cell with vacuum): 7.7 min (7 steps) and 11 min (8 steps) on 16 vCPUs (AMD EPYC).", "r²SCAN relaxation in a fixed cell (74 atoms, 16 k-points, cell with vacuum, 6 steps): 6 s on one H100 GPU.", "r²SCAN single point, 4 runs: from 2.5 min (37 atoms, 285 k-points) to 7.0 min (148 atoms, 15 k-points, cell with vacuum) on 16 vCPUs, summing to 19 min.", "r²SCAN single point (74 atoms, 36 k-points, cell with vacuum): 6 s on one H100 GPU.", "Together these used 14 vCPU-hours and 19 s of an H100.", "These runs were for 4 cuts of its faces together."]}}